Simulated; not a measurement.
{"formula": "HfMoGa", "space_group": "Imma", "property": "Bader charges", "method": {"name": "r²SCAN, with Bader's analysis of the density", "program": "our DFT code", "known_error": "In our tests on over 100 crystals, our DFT code's and VASP's mean charges of an element differed by 0.01 e in the median, and by about 0.3 e at most, in perchlorates, where our DFT code's match a calculation with all the electrons."}, "notes": ["A Bader charge is not an oxidation state: in a salt it's usually smaller, and in an alloy it also counts how the atoms share the space.", "Our own script averages the atoms' charges, and gives any maximum of the density on a bond between two like atoms of a non-metal or metalloid to those atoms.", "Electrons between the atoms, as in an electride, count as an atom's unless the density has a maximum there.", "The values leave out spin–orbit coupling."], "values": {"mean_charges_e": {"Hf": 1.26, "Mo": -0.61, "Ga": -0.65}, "mean_basin_volumes_Å3": {"Hf": 15.8, "Mo": 19.3, "Ga": 16.6}}, "structure": {"cell": {"a": 5.243, "b": 5.267, "c": 7.49}, "sites": [["Hf", "4e", 0, 0.25, 0.6187], ["Mo", "4c", 0.25, 0.25, 0.25], ["Ga", "4a", 0, 0, 0]], "relaxed_in": "r²SCAN", "starting_structure": "a calculated one from the Alexandria database"}, "ground_state": {"method": "r²SCAN", "program": "our DFT code", "energy_above_hull_meV_per_atom": 60, "magnetic_order": "none"}, "run_times": {"this_property": ["Our DFT code, r²SCAN single point with Bader charges (6 atoms, 10×10×10 k-mesh): 29 s on 4 vCPUs (AMD EPYC)."]}}